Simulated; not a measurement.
{"formula": "Cs2RbTl3Cl6", "space_group": "C2/m", "property": "Bader charges", "method": {"name": "r²SCAN+rVV10, with Bader's analysis of the density", "program": "our DFT code", "known_error": "In our tests on over 100 crystals, our DFT code's and VASP's mean charges of an element differed by 0.01 e in the median, and by about 0.3 e at most, in perchlorates, where our DFT code's match a calculation with all the electrons."}, "notes": ["A Bader charge is not an oxidation state: in a salt it's usually smaller, and in an alloy it also counts how the atoms share the space.", "Our own script averages the atoms' charges, and gives any maximum of the density on a bond between two like atoms of a non-metal or metalloid to those atoms.", "The values leave out spin–orbit coupling.", "The remaining notes are on the crystal's structure and ground state.", "Without spin–orbit coupling, the gap in r²SCAN+rVV10 of a halide of Tl or Pb is typically about 10% too narrow.", "With spin–orbit coupling a gap in r²SCAN+rVV10 is usually too narrow, so it needn't be nearer the real one than the gap without."], "structure": {"cell": {"a": 20.076, "b": 4.673, "c": 9.251, "beta": 101.2}, "sites": [["Cs", "4i", 0.3326, 0, 0.684], ["Rb", "2a", 0, 0, 0], ["Tl", "2c", 0, 0, 0.5], ["Tl", "4i", 0.334, 0, 0.1791], ["Cl", "4i", 0.1602, 0, 0.5783], ["Cl", "4i", 0.1641, 0, 0.0483], ["Cl", "4i", 0.4931, 0, 0.2486]], "relaxed_in": "r²SCAN+rVV10", "starting_structure": "a calculated one from the Alexandria database"}, "values": {"mean_charges_e": {"Cs": 0.85, "Rb": 0.85, "Tl": 0.73, "Cl": -0.79}, "mean_basin_volumes_Å3": {"Cs": 38.5, "Rb": 28.9, "Tl": 33.5, "Cl": 35.9}}, "ground_state": {"method": "r²SCAN+rVV10", "program": "our DFT code", "energy_above_hull_meV_per_atom": 42, "magnetic_order": "none"}, "run_times": {"this_property": ["Our DFT code, r²SCAN+rVV10 single point with Bader charges (12 atoms, 96 k-points): 15 s on 16 vCPUs (Intel Xeon)."]}}